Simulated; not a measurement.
{"series": "Exchange of hydroxide, oxide or water for L, with a charge of 0, to give Ta(V) with 1 × L, at a net charge of 0", "what_changes": "the ligand L", "about": "These values are gathered from the members' own records, and the series may have further members that aren't given here. A pair of members is compared in the methods that have both. The methods disagree on it if two put it in opposite orders, each by more than any stated margin, and it's otherwise too close to tell if one is within that margin. Signs are counted likewise. A percentage is null where the mean size is within the margin. Agreement between methods doesn't show that they're right.", "quantities": [{"quantity": "log₁₀ K of exchange, with 12 outer waters", "methods_and_checks": ["Single points in def2-TZVPD and SMD water, with any CCSD(T) in a local approximation (DLPNO) and near its basis limit, on B3LYP-D4's structures and vibrations of the lowest forms that a learned potential proposed, at 25 °C. Any CCSD(T) has ωB97M-V's outer waters. All methods share their arrangements, which scatter by about 6 kJ/mol a solute, so small differences between members may be chance. We found too few measured constants of this sort to check it. As a rough guide, this is the check of our binding constants. Against 553 binding constants that were measured, or follow from measured constants, ωB97M-V's values with 12 outer waters were 2.5 powers of ten off on average (50% of their mean size), with a mean error of +1.8.", {"for": ["L-alaninate, as C₃H₇NO₂", "L-aspartate, as C₄H₇NO₄", "L-lactate, as C₃H₆O₃", "L-malate, as C₄H₆O₅", "L-serinate, as C₃H₇NO₃", "L-tartrate, as C₄H₆O₆", "acetate, as C₂H₄O₂", "acetohydroxamate, as C₂H₅NO₂", "acetylacetonate, as C₅H₈O₂", "ammonia, as NH₃", "catecholate, as C₆H₆O₂", "ethylene glycol, as C₂H₆O₂", "fluoride, as HF", "formate, as CH₂O₂", "glycinate, as C₂H₅NO₂", "glycolate, as C₂H₄O₃", "hydroxylamine, as NH₂OH", "iminodiacetate, as C₄H₇NO₄", "maleate, as C₄H₄O₄", "malonate, as C₃H₄O₄", "maltolate, as C₆H₆O₃", "nitrite, as HNO₂", "oxalate, as C₂H₂O₄", "peroxide, as H₂O₂", "phenolate, as C₆H₆O", "phosphate, as H₃PO₄", "picolinate, as C₆H₅NO₂", "salicylate, as C₇H₆O₃", "silicate, as H₄SiO₄", "succinate, as C₄H₆O₄", "triethanolamine, as C₆H₁₅NO₃", "urea, as CH₄N₂O", "β-alaninate, as C₃H₇NO₂"], "about": "The local approximation can err more for a metal's oxo ions than for other species. On seven such reactions it was within 0.04 eV of canonical CCSD(T) for four, and off by 1.0, 2.2 and 2.3 powers of ten for the rest, the last being for HMnO₄'s pKa with no outer waters, which it puts at −2.0 against the canonical −4.3 (about 50% off)."}], "members": [{"member": "1-hydroxyethane-1,1-diphosphonate, as C₂H₈O₇P₂", "note": "[TaO(OH)₃(H₂O)₂] + C₂H₈O₇P₂ ⇌ [Ta(C₂H₆O₇P₂)(OH)₃(H₂O)] + 2 H₂O.", "ωB97M-V": 11.5, "PBE0-D3(BJ)": 10.7, "r²SCAN-D4": 9.7}, {"member": "8-hydroxyquinolinate, as C₉H₇NO", "note": "[TaO(OH)₃(H₂O)₂] + C₉H₇NO ⇌ [Ta(C₉H₆NO)(OH)₄] + 2 H₂O.", "ωB97M-V": 8.6, "PBE0-D3(BJ)": 9.8, "r²SCAN-D4": 8.9}, {"member": "L-alaninate, as C₃H₇NO₂", "note": "[TaO(OH)₃(H₂O)₂] + C₃H₇NO₂ ⇌ [TaO(C₃H₇NO₂)(OH)₃(H₂O)] + H₂O.", "PBE0-D3(BJ)": 1.0}, {"member": "L-aspartate, as C₄H₇NO₄", "note": "[TaO(OH)₃(H₂O)₂] + C₄H₇NO₄ ⇌ [Ta(C₄H₅NO₄)(OH)₃] + 3 H₂O.", "ωB97M-V": 3.4, "PBE0-D3(BJ)": 5.1, "r²SCAN-D4": 2.7}, {"member": "L-glutamate, as C₅H₉NO₄", "note": "[TaO(OH)₃(H₂O)₂] + C₅H₉NO₄ ⇌ [Ta(C₅H₈NO₄)(OH)₄(H₂O)] + H₂O.", "r²SCAN-D4": 1.0}, {"member": "L-histidinate, as C₆H₉N₃O₂", "note": "[TaO(OH)₃(H₂O)₂] + C₆H₉N₃O₂ ⇌ [TaO(C₆H₈N₃O₂)(OH)₂] + 3 H₂O.", "r²SCAN-D4": -1.0}, {"member": "L-lactate, as C₃H₆O₃", "note": "[TaO(OH)₃(H₂O)₂] + C₃H₆O₃ ⇌ [Ta(C₃H₄O₃)(OH)₃(H₂O)] + 2 H₂O.", "ωB97M-V": 7.8, "PBE0-D3(BJ)": 9.6, "r²SCAN-D4": 8.5}, {"member": "L-malate, as C₄H₆O₅", "note": "[TaO(OH)₃(H₂O)₂] + C₄H₆O₅ ⇌ [Ta(C₄H₄O₅)(OH)₃(H₂O)] + 2 H₂O.", "PBE0-D3(BJ)": 7.7, "r²SCAN-D4": 5.1}, {"member": "L-prolinate, as C₅H₉NO₂", "note": "[TaO(OH)₃(H₂O)₂] + C₅H₉NO₂ ⇌ [Ta(C₅H₉NO₂)(OH)₅] + H₂O.", "r²SCAN-D4": -0.7}, {"member": "L-serinate, as C₃H₇NO₃", "note": "[TaO(OH)₃(H₂O)₂] + C₃H₇NO₃ ⇌ [Ta(C₃H₆NO₃)(OH)₄] + 2 H₂O.", "ωB97M-V": 1.5, "PBE0-D3(BJ)": 2.0}, {"member": "L-tartrate, as C₄H₆O₆", "note": "[TaO(OH)₃(H₂O)₂] + C₄H₆O₆ ⇌ [Ta(C₄H₄O₆)(OH)₃(H₂O)] + 2 H₂O.", "ωB97M-V": 6.4, "PBE0-D3(BJ)": 7.8, "r²SCAN-D4": 6.4}, {"member": "acetate, as C₂H₄O₂", "note": "[TaO(OH)₃(H₂O)₂] + C₂H₄O₂ ⇌ [Ta(C₂H₃O₂)(OH)₄(H₂O)] + H₂O.", "ωB97M-V": 1.9}, {"member": "acetohydroxamate, as C₂H₅NO₂", "note": "[TaO(OH)₃(H₂O)₂] + C₂H₅NO₂ ⇌ [Ta(C₂H₄NO₂)(OH)₄] + 2 H₂O.", "ωB97M-V": 6.4, "PBE0-D3(BJ)": 7.3, "r²SCAN-D4": 7.8}, {"member": "acetylacetonate, as C₅H₈O₂", "note": "[TaO(OH)₃(H₂O)₂] + C₅H₈O₂ ⇌ [Ta(C₅H₇O₂)(OH)₄] + 2 H₂O.", "PBE0-D3(BJ)": 6.9, "r²SCAN-D4": 7.3}, {"member": "ammonia, as NH₃", "note": "[TaO(OH)₃(H₂O)₂] + NH₃ ⇌ [TaO(NH₃)(OH)₃(H₂O)] + H₂O.", "ωB97M-V": 3.5, "r²SCAN-D4": 3.3, "CCSD(T)": 3.3}, {"member": "benzoate, as C₇H₆O₂", "note": "[TaO(OH)₃(H₂O)₂] + C₇H₆O₂ ⇌ [Ta(C₇H₅O₂)(OH)₄(H₂O)] + H₂O.", "ωB97M-V": 2.9, "PBE0-D3(BJ)": 3.1, "r²SCAN-D4": 2.7}, {"member": "bicinate, as C₆H₁₃NO₄", "note": "[TaO(OH)₃(H₂O)₂] + C₆H₁₃NO₄ ⇌ [Ta(C₆H₁₀NO₄)(OH)₂(H₂O)] + 3 H₂O.", "ωB97M-V": 7.2, "PBE0-D3(BJ)": 7.4, "r²SCAN-D4": 6.6}, {"member": "catecholate, as C₆H₆O₂", "note": "[TaO(OH)₃(H₂O)₂] + C₆H₆O₂ ⇌ [Ta(C₆H₄O₂)(OH)₃(H₂O)] + 2 H₂O.", "ωB97M-V": 5.1, "r²SCAN-D4": 6.7}, {"member": "citrate, as C₆H₈O₇", "note": "[TaO(OH)₃(H₂O)₂] + C₆H₈O₇ ⇌ [Ta(C₆H₆O₇)(OH)₃(H₂O)] + 2 H₂O.", "ωB97M-V": 5.6, "PBE0-D3(BJ)": 7.2}, {"member": "dipicolinate, as C₇H₅NO₄", "note": "[TaO(OH)₃(H₂O)₂] + C₇H₅NO₄ ⇌ [Ta(C₇H₃NO₄)(OH)₃(H₂O)] + 2 H₂O.", "ωB97M-V": 13.2, "PBE0-D3(BJ)": 13.3, "r²SCAN-D4": 13.3}, {"member": "ethylene glycol, as C₂H₆O₂", "note": "[TaO(OH)₃(H₂O)₂] + C₂H₆O₂ ⇌ [Ta(C₂H₄O₂)(OH)₃(H₂O)] + 2 H₂O.", "ωB97M-V": 5.1, "PBE0-D3(BJ)": 6.5}, {"member": "ethylenediaminetetraacetate, as C₁₀H₁₆N₂O₈", "note": "[TaO(OH)₃(H₂O)₂] + C₁₀H₁₆N₂O₈ ⇌ [Ta(C₁₀H₁₂N₂O₈)(OH)(H₂O)] + 4 H₂O.", "ωB97M-V": 14.1, "PBE0-D3(BJ)": 14.6, "r²SCAN-D4": 11.9}, {"member": "fluoride, as HF", "note": "[TaO(OH)₃(H₂O)₂] + HF ⇌ [TaF(OH)₄(H₂O)] + H₂O.", "ωB97M-V": 6.5, "r²SCAN-D4": 6.0}, {"member": "formate, as CH₂O₂", "note": "[TaO(OH)₃(H₂O)₂] + CH₂O₂ ⇌ [Ta(CHO₂)(OH)₄(H₂O)] + H₂O.", "ωB97M-V": 3.4, "r²SCAN-D4": 4.0}, {"member": "glycinate, as C₂H₅NO₂", "note": "[TaO(OH)₃(H₂O)₂] + C₂H₅NO₂ ⇌ [TaO(C₂H₄NO₂)(OH)₂(H₂O)] + 2 H₂O.", "PBE0-D3(BJ)": 3.5, "r²SCAN-D4": 1.9, "CCSD(T)": 3.6}, {"member": "glycolate, as C₂H₄O₃", "note": "[TaO(OH)₃(H₂O)₂] + C₂H₄O₃ ⇌ [Ta(C₂H₂O₃)(OH)₃(H₂O)] + 2 H₂O.", "PBE0-D3(BJ)": 7.5, "r²SCAN-D4": 6.7}, {"member": "hexafluoroacetylacetonate, as C₅H₂F₆O₂", "note": "[TaO(OH)₃(H₂O)₂] + C₅H₂F₆O₂ ⇌ [Ta(C₅HF₆O₂)(OH)₄] + 2 H₂O.", "ωB97M-V": 7.8, "PBE0-D3(BJ)": 9.3, "r²SCAN-D4": 9.0}, {"member": "hydroxylamine, as NH₂OH", "note": "[TaO(OH)₃(H₂O)₂] + NH₂OH ⇌ [Ta(NH₂O)(OH)₄(H₂O)] + H₂O.", "ωB97M-V": 4.8, "r²SCAN-D4": 5.4}, {"member": "iminodiacetate, as C₄H₇NO₄", "note": "[TaO(OH)₃(H₂O)₂] + C₄H₇NO₄ ⇌ [Ta(C₄H₅NO₄)(OH)₃] + 3 H₂O.", "ωB97M-V": 5.1, "PBE0-D3(BJ)": 7.4, "r²SCAN-D4": 4.3}, {"member": "maleate, as C₄H₄O₄", "note": "[TaO(OH)₃(H₂O)₂] + C₄H₄O₄ ⇌ [Ta(C₄H₂O₄)(OH)₃(H₂O)] + 2 H₂O."}, {"member": "malonate, as C₃H₄O₄", "note": "[TaO(OH)₃(H₂O)₂] + C₃H₄O₄ ⇌ [Ta(C₃H₂O₄)(OH)₃(H₂O)] + 2 H₂O.", "ωB97M-V": 5.0, "PBE0-D3(BJ)": 5.9, "r²SCAN-D4": 4.9}, {"member": "maltolate, as C₆H₆O₃", "note": "[TaO(OH)₃(H₂O)₂] + C₆H₆O₃ ⇌ [Ta(C₆H₅O₃)(OH)₄] + 2 H₂O.", "ωB97M-V": 6.7, "PBE0-D3(BJ)": 8.2, "r²SCAN-D4": 7.4}, {"member": "nitrilotriacetate, as C₆H₉NO₆", "note": "[TaO(OH)₃(H₂O)₂] + C₆H₉NO₆ ⇌ [Ta(C₆H₆NO₆)(OH)₂(H₂O)] + 3 H₂O. Its record lists a doubt.", "ωB97M-V": 11.4, "PBE0-D3(BJ)": 11.5, "r²SCAN-D4": 9.5}, {"member": "nitrite, as HNO₂", "note": "[TaO(OH)₃(H₂O)₂] + HNO₂ ⇌ [Ta(NO₂)(OH)₄(H₂O)] + H₂O.", "PBE0-D3(BJ)": 3.1}, {"member": "oxalate, as C₂H₂O₄", "note": "[TaO(OH)₃(H₂O)₂] + C₂H₂O₄ ⇌ [Ta(C₂O₄)(OH)₃(H₂O)] + 2 H₂O.", "PBE0-D3(BJ)": 7.8, "r²SCAN-D4": 6.0}, {"member": "peroxide, as H₂O₂", "note": "[TaO(OH)₃(H₂O)₂] + H₂O₂ ⇌ [Ta(O₂)(OH)₃(H₂O)₂] + H₂O.", "PBE0-D3(BJ)": 3.5}, {"member": "phenolate, as C₆H₆O", "note": "[TaO(OH)₃(H₂O)₂] + C₆H₆O ⇌ [Ta(C₆H₅O)(OH)₄(H₂O)] + H₂O.", "r²SCAN-D4": 2.7}, {"member": "phosphate, as H₃PO₄", "note": "[TaO(OH)₃(H₂O)₂] + H₃PO₄ ⇌ [Ta(HPO₄)(OH)₃(H₂O)₂] + H₂O."}, {"member": "picolinate, as C₆H₅NO₂", "note": "[TaO(OH)₃(H₂O)₂] + C₆H₅NO₂ ⇌ [TaO(C₆H₄NO₂)(OH)₂(H₂O)] + 2 H₂O.", "ωB97M-V": 5.9, "PBE0-D3(BJ)": 6.6, "r²SCAN-D4": 4.3, "CCSD(T)": 7.2}, {"member": "salicylate, as C₇H₆O₃", "note": "[TaO(OH)₃(H₂O)₂] + C₇H₆O₃ ⇌ [Ta(C₇H₄O₃)(OH)₃(H₂O)] + 2 H₂O.", "PBE0-D3(BJ)": 7.9, "r²SCAN-D4": 7.2}, {"member": "silicate, as H₄SiO₄", "note": "[TaO(OH)₃(H₂O)₂] + H₄SiO₄ ⇌ [Ta(H₃SiO₄)(OH)₄(H₂O)] + H₂O.", "ωB97M-V": 4.1, "PBE0-D3(BJ)": 3.6, "r²SCAN-D4": 2.9}, {"member": "succinate, as C₄H₆O₄", "note": "[TaO(OH)₃(H₂O)₂] + C₄H₆O₄ ⇌ [TaO(C₄H₅O₄)(OH)₂(H₂O)₂] + H₂O.", "ωB97M-V": 1.9}, {"member": "triethanolamine, as C₆H₁₅NO₃", "note": "[TaO(OH)₃(H₂O)₂] + C₆H₁₅NO₃ ⇌ [Ta(C₆H₁₂NO₃)(OH)₂] + 4 H₂O.", "ωB97M-V": 8.7, "PBE0-D3(BJ)": 11.0, "r²SCAN-D4": 9.1, "CCSD(T)": 7.7}, {"member": "urea, as CH₄N₂O", "note": "[TaO(OH)₃(H₂O)₂] + CH₄N₂O ⇌ [Ta(CH₄N₂O)(OH)₅] + H₂O.", "ωB97M-V": 1.0, "PBE0-D3(BJ)": 1.2, "r²SCAN-D4": 1.0}, {"member": "β-alaninate, as C₃H₇NO₂", "note": "[TaO(OH)₃(H₂O)₂] + C₃H₇NO₂ ⇌ [Ta(C₃H₇NO₂)(OH)₅] + H₂O.", "r²SCAN-D4": 2.0}]}, {"quantity": "log₁₀ K of exchange, with no outer waters", "methods_and_checks": ["Single points in def2-TZVPD and SMD water, with any CCSD(T) in a local approximation (DLPNO) and near its basis limit, on B3LYP-D4's structures and vibrations of the lowest forms that a learned potential proposed, at 25 °C. Each species' form was chosen by ωB97M-V, allowing for outer waters, and so needn't be its lowest without them, or in another method. We found too few measured constants of this sort to check it. As a rough guide, this is the check of our binding constants. Against 553 binding constants that were measured, or follow from measured constants, ωB97M-V's values with no outer waters were 9.3 powers of ten off on average (185% of their mean size), with a mean error of +9.3.", {"for": ["L-alaninate, as C₃H₇NO₂", "L-aspartate, as C₄H₇NO₄", "L-lactate, as C₃H₆O₃", "L-malate, as C₄H₆O₅", "L-serinate, as C₃H₇NO₃", "L-tartrate, as C₄H₆O₆", "acetate, as C₂H₄O₂", "acetohydroxamate, as C₂H₅NO₂", "acetylacetonate, as C₅H₈O₂", "ammonia, as NH₃", "catecholate, as C₆H₆O₂", "ethylene glycol, as C₂H₆O₂", "fluoride, as HF", "formate, as CH₂O₂", "glycinate, as C₂H₅NO₂", "glycolate, as C₂H₄O₃", "hydroxylamine, as NH₂OH", "iminodiacetate, as C₄H₇NO₄", "maleate, as C₄H₄O₄", "malonate, as C₃H₄O₄", "maltolate, as C₆H₆O₃", "nitrite, as HNO₂", "oxalate, as C₂H₂O₄", "peroxide, as H₂O₂", "phenolate, as C₆H₆O", "phosphate, as H₃PO₄", "picolinate, as C₆H₅NO₂", "salicylate, as C₇H₆O₃", "silicate, as H₄SiO₄", "succinate, as C₄H₆O₄", "triethanolamine, as C₆H₁₅NO₃", "urea, as CH₄N₂O", "β-alaninate, as C₃H₇NO₂"], "about": "The local approximation can err more for a metal's oxo ions than for other species. On seven such reactions it was within 0.04 eV of canonical CCSD(T) for four, and off by 1.0, 2.2 and 2.3 powers of ten for the rest, the last being for HMnO₄'s pKa with no outer waters, which it puts at −2.0 against the canonical −4.3 (about 50% off)."}], "members": [{"member": "1-hydroxyethane-1,1-diphosphonate, as C₂H₈O₇P₂", "note": "[TaO(OH)₃(H₂O)₂] + C₂H₈O₇P₂ ⇌ [Ta(C₂H₆O₇P₂)(OH)₃(H₂O)] + 2 H₂O.", "ωB97M-V": 17.5, "PBE0-D3(BJ)": 17.3, "r²SCAN-D4": 16.3, "LC-ωPBE-D3(BJ)": 19.6}, {"member": "8-hydroxyquinolinate, as C₉H₇NO", "note": "[TaO(OH)₃(H₂O)₂] + C₉H₇NO ⇌ [Ta(C₉H₆NO)(OH)₄] + 2 H₂O.", "ωB97M-V": 8.7, "r²SCAN-D4": 8.8}, {"member": "L-alaninate, as C₃H₇NO₂", "note": "[TaO(OH)₃(H₂O)₂] + C₃H₇NO₂ ⇌ [TaO(C₃H₇NO₂)(OH)₃(H₂O)] + H₂O.", "PBE0-D3(BJ)": 4.1, "r²SCAN-D4": 4.1, "LC-ωPBE-D3(BJ)": 4.1, "CCSD(T)": 3.4}, {"member": "L-aspartate, as C₄H₇NO₄", "note": "[TaO(OH)₃(H₂O)₂] + C₄H₇NO₄ ⇌ [Ta(C₄H₅NO₄)(OH)₃] + 3 H₂O.", "ωB97M-V": 10.2, "PBE0-D3(BJ)": 9.5, "r²SCAN-D4": 7.7, "LC-ωPBE-D3(BJ)": 11.5, "CCSD(T)": 7.2}, {"member": "L-glutamate, as C₅H₉NO₄", "note": "[TaO(OH)₃(H₂O)₂] + C₅H₉NO₄ ⇌ [Ta(C₅H₈NO₄)(OH)₄(H₂O)] + H₂O.", "ωB97M-V": 3.5, "PBE0-D3(BJ)": 3.6, "LC-ωPBE-D3(BJ)": 4.3}, {"member": "L-histidinate, as C₆H₉N₃O₂", "note": "[TaO(OH)₃(H₂O)₂] + C₆H₉N₃O₂ ⇌ [TaO(C₆H₈N₃O₂)(OH)₂] + 3 H₂O.", "ωB97M-V": 10.1, "r²SCAN-D4": 7.8, "LC-ωPBE-D3(BJ)": 12.1}, {"member": "L-lactate, as C₃H₆O₃", "note": "[TaO(OH)₃(H₂O)₂] + C₃H₆O₃ ⇌ [Ta(C₃H₄O₃)(OH)₃(H₂O)] + 2 H₂O.", "ωB97M-V": 10.0, "r²SCAN-D4": 10.0, "LC-ωPBE-D3(BJ)": 10.9}, {"member": "L-malate, as C₄H₆O₅", "note": "[TaO(OH)₃(H₂O)₂] + C₄H₆O₅ ⇌ [Ta(C₄H₄O₅)(OH)₃(H₂O)] + 2 H₂O.", "ωB97M-V": 10.8, "PBE0-D3(BJ)": 11.4, "r²SCAN-D4": 11.0, "LC-ωPBE-D3(BJ)": 11.9}, {"member": "L-prolinate, as C₅H₉NO₂", "note": "[TaO(OH)₃(H₂O)₂] + C₅H₉NO₂ ⇌ [Ta(C₅H₉NO₂)(OH)₅] + H₂O.", "ωB97M-V": 3.4, "PBE0-D3(BJ)": 3.1, "r²SCAN-D4": 3.4}, {"member": "L-serinate, as C₃H₇NO₃", "note": "[TaO(OH)₃(H₂O)₂] + C₃H₇NO₃ ⇌ [Ta(C₃H₆NO₃)(OH)₄] + 2 H₂O.", "ωB97M-V": 7.7, "PBE0-D3(BJ)": 8.1, "r²SCAN-D4": 7.7, "LC-ωPBE-D3(BJ)": 8.9}, {"member": "L-tartrate, as C₄H₆O₆", "note": "[TaO(OH)₃(H₂O)₂] + C₄H₆O₆ ⇌ [Ta(C₄H₄O₆)(OH)₃(H₂O)] + 2 H₂O.", "ωB97M-V": 12.5, "PBE0-D3(BJ)": 12.9, "r²SCAN-D4": 12.5, "LC-ωPBE-D3(BJ)": 13.6}, {"member": "acetate, as C₂H₄O₂", "note": "[TaO(OH)₃(H₂O)₂] + C₂H₄O₂ ⇌ [Ta(C₂H₃O₂)(OH)₄(H₂O)] + H₂O.", "ωB97M-V": 4.5, "PBE0-D3(BJ)": 5.1, "r²SCAN-D4": 5.4, "LC-ωPBE-D3(BJ)": 5.2}, {"member": "acetohydroxamate, as C₂H₅NO₂", "note": "[TaO(OH)₃(H₂O)₂] + C₂H₅NO₂ ⇌ [Ta(C₂H₄NO₂)(OH)₄] + 2 H₂O.", "ωB97M-V": 9.5, "PBE0-D3(BJ)": 9.7, "r²SCAN-D4": 9.8, "LC-ωPBE-D3(BJ)": 10.4}, {"member": "acetylacetonate, as C₅H₈O₂", "note": "[TaO(OH)₃(H₂O)₂] + C₅H₈O₂ ⇌ [Ta(C₅H₇O₂)(OH)₄] + 2 H₂O.", "ωB97M-V": 7.8, "PBE0-D3(BJ)": 9.7, "r²SCAN-D4": 10.5, "LC-ωPBE-D3(BJ)": 7.5}, {"member": "ammonia, as NH₃", "note": "[TaO(OH)₃(H₂O)₂] + NH₃ ⇌ [TaO(NH₃)(OH)₃(H₂O)] + H₂O.", "ωB97M-V": 4.1, "r²SCAN-D4": 3.7, "LC-ωPBE-D3(BJ)": 4.9}, {"member": "benzoate, as C₇H₆O₂", "note": "[TaO(OH)₃(H₂O)₂] + C₇H₆O₂ ⇌ [Ta(C₇H₅O₂)(OH)₄(H₂O)] + H₂O.", "ωB97M-V": 4.8, "PBE0-D3(BJ)": 5.4, "r²SCAN-D4": 5.6, "LC-ωPBE-D3(BJ)": 5.7}, {"member": "bicinate, as C₆H₁₃NO₄", "note": "[TaO(OH)₃(H₂O)₂] + C₆H₁₃NO₄ ⇌ [Ta(C₆H₁₀NO₄)(OH)₂(H₂O)] + 3 H₂O.", "ωB97M-V": 11.4, "PBE0-D3(BJ)": 10.7, "r²SCAN-D4": 10.1, "LC-ωPBE-D3(BJ)": 12.5}, {"member": "catecholate, as C₆H₆O₂", "note": "[TaO(OH)₃(H₂O)₂] + C₆H₆O₂ ⇌ [Ta(C₆H₄O₂)(OH)₃(H₂O)] + 2 H₂O.", "ωB97M-V": 8.5, "PBE0-D3(BJ)": 9.0, "r²SCAN-D4": 9.0, "LC-ωPBE-D3(BJ)": 9.3}, {"member": "citrate, as C₆H₈O₇", "note": "[TaO(OH)₃(H₂O)₂] + C₆H₈O₇ ⇌ [Ta(C₆H₆O₇)(OH)₃(H₂O)] + 2 H₂O.", "ωB97M-V": 12.5, "PBE0-D3(BJ)": 14.0, "r²SCAN-D4": 13.1, "LC-ωPBE-D3(BJ)": 14.4}, {"member": "dipicolinate, as C₇H₅NO₄", "note": "[TaO(OH)₃(H₂O)₂] + C₇H₅NO₄ ⇌ [Ta(C₇H₃NO₄)(OH)₃(H₂O)] + 2 H₂O.", "ωB97M-V": 15.1, "PBE0-D3(BJ)": 15.0, "r²SCAN-D4": 15.2, "LC-ωPBE-D3(BJ)": 16.7}, {"member": "ethylene glycol, as C₂H₆O₂", "note": "[TaO(OH)₃(H₂O)₂] + C₂H₆O₂ ⇌ [Ta(C₂H₄O₂)(OH)₃(H₂O)] + 2 H₂O.", "ωB97M-V": 4.9, "PBE0-D3(BJ)": 5.2, "LC-ωPBE-D3(BJ)": 5.7}, {"member": "ethylenediaminetetraacetate, as C₁₀H₁₆N₂O₈", "note": "[TaO(OH)₃(H₂O)₂] + C₁₀H₁₆N₂O₈ ⇌ [Ta(C₁₀H₁₂N₂O₈)(OH)(H₂O)] + 4 H₂O.", "ωB97M-V": 20.7, "PBE0-D3(BJ)": 19.8, "r²SCAN-D4": 17.6, "LC-ωPBE-D3(BJ)": 22.6}, {"member": "fluoride, as HF", "note": "[TaO(OH)₃(H₂O)₂] + HF ⇌ [TaF(OH)₄(H₂O)] + H₂O.", "PBE0-D3(BJ)": 10.5, "r²SCAN-D4": 11.5, "LC-ωPBE-D3(BJ)": 11.8}, {"member": "formate, as CH₂O₂", "note": "[TaO(OH)₃(H₂O)₂] + CH₂O₂ ⇌ [Ta(CHO₂)(OH)₄(H₂O)] + H₂O.", "ωB97M-V": 4.9, "r²SCAN-D4": 5.9}, {"member": "glycinate, as C₂H₅NO₂", "note": "[TaO(OH)₃(H₂O)₂] + C₂H₅NO₂ ⇌ [TaO(C₂H₄NO₂)(OH)₂(H₂O)] + 2 H₂O.", "ωB97M-V": 6.5, "PBE0-D3(BJ)": 6.7, "r²SCAN-D4": 5.0, "LC-ωPBE-D3(BJ)": 7.2}, {"member": "glycolate, as C₂H₄O₃", "note": "[TaO(OH)₃(H₂O)₂] + C₂H₄O₃ ⇌ [Ta(C₂H₂O₃)(OH)₃(H₂O)] + 2 H₂O.", "ωB97M-V": 10.2, "PBE0-D3(BJ)": 10.5, "r²SCAN-D4": 10.4, "LC-ωPBE-D3(BJ)": 11.2}, {"member": "hexafluoroacetylacetonate, as C₅H₂F₆O₂", "note": "[TaO(OH)₃(H₂O)₂] + C₅H₂F₆O₂ ⇌ [Ta(C₅HF₆O₂)(OH)₄] + 2 H₂O.", "PBE0-D3(BJ)": 9.4, "r²SCAN-D4": 9.6, "LC-ωPBE-D3(BJ)": 9.8}, {"member": "hydroxylamine, as NH₂OH", "note": "[TaO(OH)₃(H₂O)₂] + NH₂OH ⇌ [Ta(NH₂O)(OH)₄(H₂O)] + H₂O.", "r²SCAN-D4": 7.5}, {"member": "iminodiacetate, as C₄H₇NO₄", "note": "[TaO(OH)₃(H₂O)₂] + C₄H₇NO₄ ⇌ [Ta(C₄H₅NO₄)(OH)₃] + 3 H₂O.", "ωB97M-V": 14.1, "PBE0-D3(BJ)": 14.4, "r²SCAN-D4": 12.6, "LC-ωPBE-D3(BJ)": 15.9}, {"member": "maleate, as C₄H₄O₄", "note": "[TaO(OH)₃(H₂O)₂] + C₄H₄O₄ ⇌ [Ta(C₄H₂O₄)(OH)₃(H₂O)] + 2 H₂O.", "ωB97M-V": 6.6, "PBE0-D3(BJ)": 7.4, "LC-ωPBE-D3(BJ)": 7.9}, {"member": "malonate, as C₃H₄O₄", "note": "[TaO(OH)₃(H₂O)₂] + C₃H₄O₄ ⇌ [Ta(C₃H₂O₄)(OH)₃(H₂O)] + 2 H₂O.", "ωB97M-V": 8.9, "PBE0-D3(BJ)": 9.4, "r²SCAN-D4": 9.1, "LC-ωPBE-D3(BJ)": 10.1}, {"member": "maltolate, as C₆H₆O₃", "note": "[TaO(OH)₃(H₂O)₂] + C₆H₆O₃ ⇌ [Ta(C₆H₅O₃)(OH)₄] + 2 H₂O.", "ωB97M-V": 9.4, "PBE0-D3(BJ)": 9.7, "r²SCAN-D4": 9.8, "LC-ωPBE-D3(BJ)": 10.1}, {"member": "nitrilotriacetate, as C₆H₉NO₆", "note": "[TaO(OH)₃(H₂O)₂] + C₆H₉NO₆ ⇌ [Ta(C₆H₆NO₆)(OH)₂(H₂O)] + 3 H₂O. Its record lists a doubt.", "ωB97M-V": 16.9, "PBE0-D3(BJ)": 16.7, "r²SCAN-D4": 15.2, "LC-ωPBE-D3(BJ)": 18.4}, {"member": "nitrite, as HNO₂", "note": "[TaO(OH)₃(H₂O)₂] + HNO₂ ⇌ [Ta(NO₂)(OH)₄(H₂O)] + H₂O.", "ωB97M-V": 4.4, "PBE0-D3(BJ)": 4.7, "r²SCAN-D4": 4.7, "LC-ωPBE-D3(BJ)": 5.0, "CCSD(T)": 0.0}, {"member": "oxalate, as C₂H₂O₄", "note": "[TaO(OH)₃(H₂O)₂] + C₂H₂O₄ ⇌ [Ta(C₂O₄)(OH)₃(H₂O)] + 2 H₂O.", "ωB97M-V": 13.5, "PBE0-D3(BJ)": 13.6, "r²SCAN-D4": 13.2, "LC-ωPBE-D3(BJ)": 14.5}, {"member": "peroxide, as H₂O₂", "note": "[TaO(OH)₃(H₂O)₂] + H₂O₂ ⇌ [Ta(O₂)(OH)₃(H₂O)₂] + H₂O.", "ωB97M-V": 6.3, "r²SCAN-D4": 8.1, "LC-ωPBE-D3(BJ)": 6.0, "CCSD(T)": 5.7}, {"member": "phenolate, as C₆H₆O", "note": "[TaO(OH)₃(H₂O)₂] + C₆H₆O ⇌ [Ta(C₆H₅O)(OH)₄(H₂O)] + H₂O."}, {"member": "phosphate, as H₃PO₄", "note": "[TaO(OH)₃(H₂O)₂] + H₃PO₄ ⇌ [Ta(HPO₄)(OH)₃(H₂O)₂] + H₂O.", "ωB97M-V": 8.0, "PBE0-D3(BJ)": 8.8, "r²SCAN-D4": 8.7}, {"member": "picolinate, as C₆H₅NO₂", "note": "[TaO(OH)₃(H₂O)₂] + C₆H₅NO₂ ⇌ [TaO(C₆H₄NO₂)(OH)₂(H₂O)] + 2 H₂O.", "ωB97M-V": 8.1, "PBE0-D3(BJ)": 8.2, "LC-ωPBE-D3(BJ)": 8.6, "CCSD(T)": 9.4}, {"member": "salicylate, as C₇H₆O₃", "note": "[TaO(OH)₃(H₂O)₂] + C₇H₆O₃ ⇌ [Ta(C₇H₄O₃)(OH)₃(H₂O)] + 2 H₂O.", "ωB97M-V": 8.4, "PBE0-D3(BJ)": 8.3, "r²SCAN-D4": 7.7, "LC-ωPBE-D3(BJ)": 9.5}, {"member": "silicate, as H₄SiO₄", "note": "[TaO(OH)₃(H₂O)₂] + H₄SiO₄ ⇌ [Ta(H₃SiO₄)(OH)₄(H₂O)] + H₂O.", "ωB97M-V": 5.0, "PBE0-D3(BJ)": 5.0, "r²SCAN-D4": 5.0}, {"member": "succinate, as C₄H₆O₄", "note": "[TaO(OH)₃(H₂O)₂] + C₄H₆O₄ ⇌ [TaO(C₄H₅O₄)(OH)₂(H₂O)₂] + H₂O.", "PBE0-D3(BJ)": 4.5, "r²SCAN-D4": 4.3}, {"member": "triethanolamine, as C₆H₁₅NO₃", "note": "[TaO(OH)₃(H₂O)₂] + C₆H₁₅NO₃ ⇌ [Ta(C₆H₁₂NO₃)(OH)₂] + 4 H₂O.", "ωB97M-V": 15.0, "PBE0-D3(BJ)": 15.7, "r²SCAN-D4": 14.4, "LC-ωPBE-D3(BJ)": 17.5, "CCSD(T)": 14.0}, {"member": "urea, as CH₄N₂O", "note": "[TaO(OH)₃(H₂O)₂] + CH₄N₂O ⇌ [Ta(CH₄N₂O)(OH)₅] + H₂O."}, {"member": "β-alaninate, as C₃H₇NO₂", "note": "[TaO(OH)₃(H₂O)₂] + C₃H₇NO₂ ⇌ [Ta(C₃H₇NO₂)(OH)₅] + H₂O.", "ωB97M-V": 4.8, "r²SCAN-D4": 4.5, "LC-ωPBE-D3(BJ)": 5.1}]}, {"quantity": "the product's shortest bond from the centre to that ligand, in Å", "methods_and_checks": ["B3LYP-D4 in C-PCM water, with no outer waters. Each species' form was chosen by ωB97M-V, allowing for outer waters, and so needn't be its lowest without them, or in another method."], "members": [{"member": "1-hydroxyethane-1,1-diphosphonate, as C₂H₈O₇P₂", "note": "In [Ta(C₂H₆O₇P₂)(OH)₃(H₂O)].", "B3LYP-D4": 2.051}, {"member": "8-hydroxyquinolinate, as C₉H₇NO", "note": "In [Ta(C₉H₆NO)(OH)₄].", "B3LYP-D4": 2.035}, {"member": "L-alaninate, as C₃H₇NO₂", "note": "In [TaO(C₃H₇NO₂)(OH)₃(H₂O)].", "B3LYP-D4": 2.178}, {"member": "L-aspartate, as C₄H₇NO₄", "note": "In [Ta(C₄H₅NO₄)(OH)₃].", "B3LYP-D4": 2.054}, {"member": "L-glutamate, as C₅H₉NO₄", "note": "In [Ta(C₅H₈NO₄)(OH)₄(H₂O)].", "B3LYP-D4": 2.025}, {"member": "L-histidinate, as C₆H₉N₃O₂", "note": "In [TaO(C₆H₈N₃O₂)(OH)₂].", "B3LYP-D4": 2.107}, {"member": "L-lactate, as C₃H₆O₃", "note": "In [Ta(C₃H₄O₃)(OH)₃(H₂O)].", "B3LYP-D4": 1.945}, {"member": "L-malate, as C₄H₆O₅", "note": "In [Ta(C₄H₄O₅)(OH)₃(H₂O)].", "B3LYP-D4": 1.953}, {"member": "L-prolinate, as C₅H₉NO₂", "note": "In [Ta(C₅H₉NO₂)(OH)₅].", "B3LYP-D4": 2.213}, {"member": "L-serinate, as C₃H₇NO₃", "note": "In [Ta(C₃H₆NO₃)(OH)₄].", "B3LYP-D4": 1.947}, {"member": "L-tartrate, as C₄H₆O₆", "note": "In [Ta(C₄H₄O₆)(OH)₃(H₂O)].", "B3LYP-D4": 1.961}, {"member": "acetate, as C₂H₄O₂", "note": "In [Ta(C₂H₃O₂)(OH)₄(H₂O)].", "B3LYP-D4": 2.101}, {"member": "acetohydroxamate, as C₂H₅NO₂", "note": "In [Ta(C₂H₄NO₂)(OH)₄].", "B3LYP-D4": 2.127}, {"member": "acetylacetonate, as C₅H₈O₂", "note": "In [Ta(C₅H₇O₂)(OH)₄].", "B3LYP-D4": 2.098}, {"member": "ammonia, as NH₃", "note": "In [TaO(NH₃)(OH)₃(H₂O)].", "B3LYP-D4": 2.32}, {"member": "benzoate, as C₇H₆O₂", "note": "In [Ta(C₇H₅O₂)(OH)₄(H₂O)].", "B3LYP-D4": 2.096}, {"member": "bicinate, as C₆H₁₃NO₄", "note": "In [Ta(C₆H₁₀NO₄)(OH)₂(H₂O)].", "B3LYP-D4": 1.957}, {"member": "catecholate, as C₆H₆O₂", "note": "In [Ta(C₆H₄O₂)(OH)₃(H₂O)].", "B3LYP-D4": 2.015}, {"member": "citrate, as C₆H₈O₇", "note": "In [Ta(C₆H₆O₇)(OH)₃(H₂O)].", "B3LYP-D4": 1.996}, {"member": "dipicolinate, as C₇H₅NO₄", "note": "In [Ta(C₇H₃NO₄)(OH)₃(H₂O)].", "B3LYP-D4": 2.096}, {"member": "ethylene glycol, as C₂H₆O₂", "note": "In [Ta(C₂H₄O₂)(OH)₃(H₂O)].", "B3LYP-D4": 1.973}, {"member": "ethylenediaminetetraacetate, as C₁₀H₁₆N₂O₈", "note": "In [Ta(C₁₀H₁₂N₂O₈)(OH)(H₂O)].", "B3LYP-D4": 2.037}, {"member": "fluoride, as HF", "note": "In [TaF(OH)₄(H₂O)].", "B3LYP-D4": 1.973}, {"member": "formate, as CH₂O₂", "note": "In [Ta(CHO₂)(OH)₄(H₂O)].", "B3LYP-D4": 2.128}, {"member": "glycinate, as C₂H₅NO₂", "note": "In [TaO(C₂H₄NO₂)(OH)₂(H₂O)].", "B3LYP-D4": 2.087}, {"member": "glycolate, as C₂H₄O₃", "note": "In [Ta(C₂H₂O₃)(OH)₃(H₂O)].", "B3LYP-D4": 1.95}, {"member": "hexafluoroacetylacetonate, as C₅H₂F₆O₂", "note": "In [Ta(C₅HF₆O₂)(OH)₄].", "B3LYP-D4": 2.203}, {"member": "hydroxylamine, as NH₂OH", "note": "In [Ta(NH₂O)(OH)₄(H₂O)].", "B3LYP-D4": 2.052}, {"member": "iminodiacetate, as C₄H₇NO₄", "note": "In [Ta(C₄H₅NO₄)(OH)₃].", "B3LYP-D4": 2.067}, {"member": "maleate, as C₄H₄O₄", "note": "In [Ta(C₄H₂O₄)(OH)₃(H₂O)].", "B3LYP-D4": 2.023}, {"member": "malonate, as C₃H₄O₄", "note": "In [Ta(C₃H₂O₄)(OH)₃(H₂O)].", "B3LYP-D4": 2.039}, {"member": "maltolate, as C₆H₆O₃", "note": "In [Ta(C₆H₅O₃)(OH)₄].", "B3LYP-D4": 2.069}, {"member": "nitrilotriacetate, as C₆H₉NO₆", "note": "In [Ta(C₆H₆NO₆)(OH)₂(H₂O)].", "B3LYP-D4": 2.031}, {"member": "nitrite, as HNO₂", "note": "In [Ta(NO₂)(OH)₄(H₂O)].", "B3LYP-D4": 2.189}, {"member": "oxalate, as C₂H₂O₄", "note": "In [Ta(C₂O₄)(OH)₃(H₂O)].", "B3LYP-D4": 2.08}, {"member": "peroxide, as H₂O₂", "note": "In [Ta(O₂)(OH)₃(H₂O)₂].", "B3LYP-D4": 1.975}, {"member": "phenolate, as C₆H₆O", "note": "In [Ta(C₆H₅O)(OH)₄(H₂O)].", "B3LYP-D4": 1.99}, {"member": "phosphate, as H₃PO₄", "note": "In [Ta(HPO₄)(OH)₃(H₂O)₂].", "B3LYP-D4": 1.972}, {"member": "picolinate, as C₆H₅NO₂", "note": "In [TaO(C₆H₄NO₂)(OH)₂(H₂O)].", "B3LYP-D4": 2.089}, {"member": "salicylate, as C₇H₆O₃", "note": "In [Ta(C₇H₄O₃)(OH)₃(H₂O)].", "B3LYP-D4": 1.988}, {"member": "silicate, as H₄SiO₄", "note": "In [Ta(H₃SiO₄)(OH)₄(H₂O)].", "B3LYP-D4": 1.986}, {"member": "succinate, as C₄H₆O₄", "note": "In [TaO(C₄H₅O₄)(OH)₂(H₂O)₂].", "B3LYP-D4": 2.082}, {"member": "triethanolamine, as C₆H₁₅NO₃", "note": "In [Ta(C₆H₁₂NO₃)(OH)₂].", "B3LYP-D4": 1.949}, {"member": "urea, as CH₄N₂O", "note": "In [Ta(CH₄N₂O)(OH)₅]."}, {"member": "β-alaninate, as C₃H₇NO₂", "note": "In [Ta(C₃H₇NO₂)(OH)₅].", "B3LYP-D4": 2.15}]}]}